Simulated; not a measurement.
{"material": "amorphous C₉₅H₅ at 3.186 g/cm³", "family": "covalent amorphous films", "design": {"base": "C", "second": "H", "second_percent": 5, "third": null, "third_percent": 0, "fourth": null, "fourth_percent": 0, "packing": 94}, "nominal_atomic_percent": {"C": 95.0, "H": 5.0}, "method": "One cell of this glass, which learned potentials quenched from the melt and DFT then relaxed. One cell's values scatter about the glass's. Springs hindered gas molecules from forming while it was hot, and where there is Si they also hinder any O from bonding to C or H. The density is an input. So fast a quench leaves far more dangling bonds than a real film has, and the composition may really crystallise or unmix. VASP then calculated the cells in r²SCAN+rVV10 at one k-point, without spin. A cell counts as relaxed if no force is over 0.15 eV/Å. A learned potential proposes how the ions follow a strain or a field, and directions in which it slides are pinned. That can leave one cell's modulus a fifth too high. The moduli are Voigt's averages, an upper bound. Neighbours are counted within 0.4 Å of the sum of their covalent radii but not across four-membered rings, and their means are over the atoms other than hydrogen. The mean bond length averages each kind of bond's median, and leaves out bonds to hydrogen. The formation energy is from the elements' crystals and molecules, whose runs had their own cutoff and k-meshes, with no correction. The electrons' responses are plain r²SCAN's. The spectrum is of independent electrons on a finer mesh, with the empty bands raised by HSE06's shift. The index is at 633 nm, from ε∞ in a finite field, with that spectrum's dispersion. A defect's absorption can pull a cell's index below √ε∞.", "check_against_measurements": {"summary": "Against measurements on deposited films, at their measured densities, this method's mean error, and its root-mean-square error in a change, were: Young's modulus 15% high and 31% (9 cases, and 4 with no value); index 31% high and 76% (10 cases, and 7 with no value); dielectric constant κ 4% low and 23% (13 cases, and 1 with no value). Over amorphous materials of all sorts, they were 1% high and 2% for 50 bond lengths, and 1% high and 13% for 53 coordination numbers. The index did no better than predicting no change. No formation energy or thermal conductivity was compared.", "properties": {"Young's modulus": {"bar": "missed, with an error in a change of 31%, against a bar of 22% and 143% for predicting no change", "least_change_taken_as_resolved": "37%"}, "dielectric constant κ": {"bar": "missed, with an error in a change of 23%, against a bar of 15% and 40% for predicting no change", "least_change_taken_as_resolved": "27%"}, "mean bond length": {"bar": "missed, with an error in a change of 2.7% among films, against a bar of 2% and 22% for predicting no change", "least_change_taken_as_resolved": "4%"}, "mean coordination number": {"bar": "missed, with an error in a change of 13% (15% among films), against a bar of 10% and 69% for predicting no change", "least_change_taken_as_resolved": "17%"}}, "failed": {"refractive index": "an error in a change of 76%, against a bar of 3.5% and 18% for predicting no change"}}, "atoms_in_the_cell": {"C": 98, "H": 4}, "density_g_per_cm3": 3.186, "youngs_modulus_gpa": 778.933, "mean_coordination": 3.735, "mean_bond_length_angstrom": 1.524, "formation_energy_ev_per_atom": 0.61, "pressure_gpa": 11.192, "bulk_modulus_gpa": 379.659, "shear_modulus_gpa": 336.31, "hse06_gap_between_levels_at_gamma_ev": 0.484, "failures": ["It gave no response to a field. The electrons didn't reach self-consistency."], "structure_from_the_learned_potential": {"cubic_cell_side_angstrom": 8.507, "positions_angstrom": {"C": [[7.04, 8.141, 8.375], [1.473, 2.888, 0.416], [0.023, 2.505, 2.653], [1.581, 7.791, 1.869], [4.358, 1.397, 8.438], [7.355, 3.466, 8.494], [3.216, 2.431, 2.233], [2.859, 7.029, 1.73], [2.396, 5.776, 1.375], [4.991, 3.502, 5.912], [5.947, 0.351, 3.028], [0.618, 5.432, 4.63], [3.082, 4.689, 1.692], [0.963, 7.382, 3.254], [5.721, 1.546, 3.979], [7.392, 3.048, 3.43], [1.907, 0.659, 1.508], [6.023, 2.793, 3.057], [3.778, 3.041, 3.537], [0.814, 0.791, 7.929], [0.433, 0.92, 4.481], [0.751, 7.781, 8.029], [4.189, 7.376, 1.918], [8.218, 1.46, 7.141], [4.619, 4.807, 2.081], [1.723, 5.814, 6.898], [7.436, 0.262, 2.357], [1.321, 0.038, 5.34], [0.871, 1.438, 0.789], [3.177, 7.509, 7.875], [8.077, 1.573, 1.618], [4.407, 3.899, 8.351], [2.37, 3.479, 6.628], [0.533, 7.237, 0.932], [1.796, 6.013, 5.21], [7.638, 7.456, 4.707], [1.429, 3.415, 3.834], [0.929, 3.72, 2.425], [5.617, 1.349, 7.424], [4.598, 0.3, 2.303], [6.998, 2.145, 0.717], [3.789, 5.054, 7.884], [3.832, 2.669, 7.894], [5.005, 3.893, 3.393], [7.779, 6.03, 4.426], [0.329, 5.952, 3.276], [7.214, 5.153, 1.724], [6.041, 2.61, 6.402], [8.016, 7.418, 7.283], [0.549, 5.207, 7.993], [2.373, 2.575, 7.822], [2.394, 1.303, 2.735], [2.705, 4.822, 7.113], [7.84, 5.896, 7.367], [5.286, 4.584, 4.81], [4.226, 5.654, 4.925], [3.635, 1.511, 5.618], [5.397, 6.602, 7.301], [5.227, 7.601, 6.105], [5.303, 3.946, 0.973], [6.42, 5.569, 7.698], [6.944, 1.12, 8.07], [1.126, 1.916, 3.576], [4.501, 1.633, 1.443], [4.167, 1.664, 4.243], [6.557, 4.597, 0.47], [5.724, 2.544, 1.555], [3.357, 7.815, 4.311], [0.219, 5.081, 2.046], [5.362, 0.529, 6.22], [2.156, 1.151, 7.432], [7.477, 7.635, 1.284], [2.245, 3.441, 1.61], [6.364, 1.404, 5.392], [4.353, 7.074, 5.099], [0.343, 3.688, 8.254], [2.749, 3.909, 4.1], [6.805, 4.92, 5.013], [1.942, 7.411, 4.524], [8.253, 8.042, 5.915], [2.342, 0.925, 6.005], [7.187, 3.451, 6.947], [3.17, 0.431, 8.305], [7.634, 3.767, 4.504], [6.56, 6.469, 1.767], [7.068, 4.891, 6.52], [5.183, 6.314, 1.945], [0.063, 2.912, 6.962], [7.868, 0.993, 5.705], [0.945, 5.775, 0.901], [3.766, 2.839, 6.313], [1.065, 3.271, 6.005], [4.19, 6.462, 7.88], [2.953, 5.151, 4.687], [3.551, 0.544, 3.46], [8.305, 8.319, 3.6], [0.526, 3.963, 4.836], [1.952, 7.101, 7.517]], "H": [[6.59, 7.64, 4.872], [6.024, 7.786, 8.283], [6.778, 4.594, 2.522], [5.91, 7.939, 3.58]]}}, "structure_relaxed_by_dft": {"cubic_cell_side_angstrom": 8.507, "positions_angstrom": {"C": [[7.039, 8.142, 8.375], [1.48, 2.892, 0.417], [0.03, 2.481, 2.652], [1.571, 7.786, 1.867], [4.36, 1.411, 8.452], [7.369, 3.472, 8.494], [3.228, 2.429, 2.227], [2.85, 7.022, 1.739], [2.387, 5.774, 1.365], [5.01, 3.498, 5.902], [5.956, 0.356, 3.015], [0.609, 5.424, 4.632], [3.091, 4.691, 1.665], [0.96, 7.382, 3.25], [5.722, 1.551, 3.965], [7.403, 3.036, 3.439], [1.929, 0.657, 1.485], [6.028, 2.799, 3.055], [3.785, 3.027, 3.546], [0.811, 0.788, 7.926], [0.425, 0.916, 4.48], [0.742, 7.781, 8.028], [4.191, 7.372, 1.906], [8.21, 1.461, 7.145], [4.62, 4.812, 2.084], [1.732, 5.818, 6.885], [7.439, 0.255, 2.351], [1.31, 0.03, 5.343], [0.876, 1.445, 0.783], [3.169, 7.521, 7.888], [8.077, 1.563, 1.613], [4.42, 3.91, 8.346], [2.393, 3.477, 6.609], [0.526, 7.238, 0.93], [1.78, 6.008, 5.216], [7.625, 7.455, 4.703], [1.422, 3.41, 3.822], [0.933, 3.72, 2.417], [5.611, 1.378, 7.432], [4.602, 0.307, 2.29], [7.008, 2.152, 0.714], [3.806, 5.056, 7.901], [3.84, 2.672, 7.879], [5.001, 3.897, 3.395], [7.769, 6.022, 4.417], [0.321, 5.948, 3.272], [7.216, 5.154, 1.737], [6.057, 2.628, 6.418], [8.01, 7.418, 7.283], [0.567, 5.208, 7.977], [2.381, 2.592, 7.812], [2.402, 1.297, 2.726], [2.753, 4.831, 7.057], [7.846, 5.892, 7.359], [5.283, 4.581, 4.809], [4.196, 5.638, 4.997], [3.744, 1.447, 5.643], [5.393, 6.637, 7.314], [5.157, 7.631, 6.134], [5.32, 3.952, 0.975], [6.418, 5.58, 7.71], [6.942, 1.124, 8.064], [1.127, 1.904, 3.565], [4.508, 1.646, 1.439], [4.184, 1.666, 4.231], [6.562, 4.606, 0.477], [5.732, 2.556, 1.554], [3.357, 7.799, 4.284], [0.215, 5.078, 2.042], [5.252, 0.607, 6.205], [2.158, 1.16, 7.436], [7.483, 7.635, 1.278], [2.257, 3.44, 1.599], [6.348, 1.406, 5.389], [4.318, 7.087, 5.153], [0.367, 3.684, 8.244], [2.747, 3.894, 4.125], [6.801, 4.917, 5.008], [1.925, 7.406, 4.515], [8.258, 8.042, 5.912], [2.333, 0.95, 6.007], [7.199, 3.463, 6.951], [3.149, 0.443, 8.347], [7.632, 3.753, 4.514], [6.561, 6.471, 1.776], [7.065, 4.903, 6.527], [5.178, 6.315, 1.949], [0.071, 2.908, 6.966], [7.857, 0.987, 5.71], [0.941, 5.77, 0.895], [3.794, 2.818, 6.31], [1.09, 3.216, 5.988], [4.194, 6.475, 7.9], [2.929, 5.135, 4.687], [3.566, 0.541, 3.442], [8.295, 8.317, 3.6], [0.53, 3.946, 4.834], [1.954, 7.109, 7.511]], "H": [[6.577, 7.638, 4.882], [6.012, 7.796, 8.288], [6.778, 4.614, 2.546], [5.919, 7.942, 3.571]]}}, "run_times": ["melt and quenches on learned NEPs in LAMMPS, and an anneal on PET-MAD-S 1.6, 6 runs (101 to 106 atoms): 3,753 to 7,842 s each on 4 vCPUs (AMD EPYC, Intel Xeon).", "r²SCAN+rVV10 relaxation in VASP, 6 runs (101 to 106 atoms): 206 to 753 s each on 16 vCPUs (AMD EPYC, Intel Xeon).", "a step, with no result, 4 runs: 42 to 2,665 s each on 16 vCPUs (AMD EPYC, Intel Xeon).", "r²SCAN+rVV10 elastic constants in VASP, 6 runs (101 to 106 atoms): 373 to 940 s each on 16 vCPUs (AMD EPYC, Intel Xeon).", "HSE06 levels in VASP, 4 runs (101 to 106 atoms): 57 to 653 s each on 16 vCPUs (AMD EPYC).", "r²SCAN optical spectrum in VASP, 4 runs (101 to 106 atoms): 250 to 441 s each on 16 vCPUs (AMD EPYC)."]}